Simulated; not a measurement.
{"material": "amorphous Nb₄₀Hf₃₀La₂₀Ti₁₀ oxide", "nominal_atomic_percent": {"Hf": 9.68, "La": 6.45, "Nb": 12.9, "O": 67.74, "Ti": 3.23}, "how_its_cells_were_made": "The learned potential PET-MAD-S 1.6 cooled 6 melts of about 101 atoms (starting temperature 4000 to 4500 K) at 88 to 98 K/ps, with its pressure corrected to DFT's, to 45% of their starting temperature, and then to 300 K in a few ps. VASP, in r²SCAN+rVV10 without spin, then relaxed each glass's atoms and volume at 0 K. Springs kept the hot anions from pairing. So fast a quench leaves more disorder than a real glass has, and the composition may really crystallise or unmix.", "cell": "Number 5 of 6. One cell's values scatter about the glass's.", "atoms_in_the_cell": {"Hf": 10, "La": 7, "Nb": 13, "O": 69, "Ti": 3}, "structure": {"method": "A learned potential's quench, last relaxed in r²SCAN+rVV10 by our DFT code.", "cubic_cell_side_angstrom": 11.209, "positions_angstrom": {"Hf": [[1.6, 3.91, 6.35], [1.76, 6.88, 7.81], [1.13, 9.95, 9.94], [6.68, 8.92, 1.15], [10.51, 4.32, 8.83], [5.9, 1.09, 2.6], [9.54, 0.78, 10.23], [9.22, 4.93, 5.36], [10.25, 9.62, 7.34], [7.4, 3.32, 9.65]], "La": [[5.2, 6.21, 10.57], [4.33, 9.48, 8.24], [0.87, 5.55, 3.41], [8.67, 8.04, 3.97], [1.22, 0.8, 2.21], [4.98, 2.36, 7.15], [8.94, 6.4, 0.25]], "Nb": [[2.38, 0.25, 6.08], [4.58, 8.97, 3.97], [0.83, 9.24, 4.62], [1.57, 1.83, 9.0], [7.32, 4.05, 2.43], [10.64, 3.42, 0.82], [4.16, 6.02, 5.89], [8.46, 1.86, 6.88], [6.52, 10.5, 5.87], [1.05, 6.69, 10.98], [7.45, 6.55, 7.65], [4.08, 3.08, 0.3], [3.92, 3.37, 3.55]], "O": [[5.32, 8.99, 5.83], [7.53, 4.7, 4.1], [4.65, 4.93, 4.28], [2.49, 2.06, 7.03], [8.1, 10.59, 10.26], [4.82, 2.09, 4.42], [2.07, 6.04, 5.86], [0.08, 5.54, 1.0], [5.57, 3.77, 10.49], [4.27, 0.12, 6.64], [5.96, 1.46, 9.2], [8.09, 9.83, 5.33], [5.63, 10.85, 4.08], [9.12, 4.16, 1.81], [8.66, 8.28, 8.13], [11.16, 4.42, 5.36], [3.59, 9.74, 2.53], [0.2, 8.32, 10.92], [6.77, 10.86, 1.5], [9.18, 2.19, 8.8], [6.88, 5.45, 1.16], [3.08, 2.51, 9.9], [5.89, 5.88, 6.72], [9.28, 0.19, 7.05], [7.3, 7.9, 10.67], [0.48, 3.36, 10.35], [0.83, 8.62, 8.11], [6.65, 10.23, 7.78], [10.25, 1.56, 0.8], [10.4, 10.33, 9.23], [9.16, 5.09, 7.49], [2.95, 8.95, 10.12], [3.67, 4.36, 6.78], [9.17, 4.14, 10.46], [5.4, 3.34, 2.09], [0.33, 2.7, 7.82], [10.81, 6.13, 9.72], [5.08, 1.26, 0.65], [6.16, 8.4, 3.11], [5.73, 9.97, 10.24], [10.59, 8.48, 5.64], [6.85, 1.22, 6.04], [3.9, 7.3, 4.4], [3.53, 4.77, 0.62], [3.13, 2.37, 1.94], [7.8, 1.79, 10.98], [7.23, 5.46, 9.27], [2.39, 6.35, 9.68], [0.55, 0.82, 10.21], [6.14, 7.76, 8.47], [2.27, 7.35, 1.17], [8.18, 6.7, 5.89], [1.8, 10.34, 0.65], [3.66, 7.31, 7.39], [7.15, 3.19, 7.64], [2.27, 3.73, 4.37], [0.62, 10.71, 6.35], [2.17, 1.0, 4.47], [2.69, 9.63, 5.21], [9.88, 6.08, 3.84], [4.85, 8.07, 0.75], [0.57, 3.2, 2.21], [7.5, 2.13, 2.8], [8.47, 8.2, 1.72], [1.08, 7.83, 3.55], [0.07, 10.41, 3.45], [9.15, 2.83, 5.56], [2.2, 0.0, 8.53], [0.97, 5.05, 7.89]], "Ti": [[7.35, 9.16, 9.24], [3.13, 8.89, 0.85], [6.37, 0.5, 10.67]]}}, "density": {"method": "The volume that VASP's r²SCAN+rVV10 gave after the learned potential's quench.", "known_error": "It was 4% from the measured density (root mean square) in 45 oxide glasses and dense films.", "g_per_cm3": 6.15}, "thermal_conductivity": {"method": "Calculated by the harmonic theory of Allen and Feldman, in r²SCAN+rVV10 without spin, by our plane-wave PAW DFT code. That relaxed the cell's atoms again at its volume, to 0.003 eV/Å, and found its force constants by perturbation theory, at 500 eV and Γ. They were interpolated to 4×4×4 wavevectors, with the long-ranged forces of the Born charges. A mode's diffusivity sums its couplings to the others by the heat flux, and we gave that sum's delta function a Gaussian's standard deviation of 1.1 meV, which is four spacings of the lower half of the modes. The modes have Bose–Einstein statistics, and the structure is frozen at every temperature. Anharmonicity, the long free paths of sound waves, any electrons' heat and a film's interfaces are left out.", "known_error": "It usually reads low, and it failed its check on films. For about 55 bulk oxide glasses at room temperature, it gave a median 0.8 of the measured value, and 0.65 to 1.1 for eight in ten. About a quarter of those were measured as diffusivities, which we multiplied by our own heat capacities. For 19 oxide and nitride films the median was 0.8 too, but that range was 0.5 to 1.6, and it predicted the changes between one laboratory's films no better than assuming none. In–Zn and In–Ga–Zn oxides read 0.45 to 0.75, and no oxide of Hf or Zr could be checked. Other temperatures are nearly unchecked, and the cold values can be much lower still, as Si₃N₄'s was at 100 K.", "at_300_k_w_per_m_k": 0.774, "along_x_y_and_z_at_300_k_w_per_m_k": [0.752, 0.802, 0.769], "by_temperature_w_per_m_k": {"100 K": 0.393, "150 K": 0.535, "200 K": 0.641, "250 K": 0.718, "300 K": 0.774, "400 K": 0.846, "500 K": 0.886, "600 K": 0.911}}, "dielectric_response": {"method": "Perturbation theory in r²SCAN+rVV10 by our DFT code, on a shifted 2×2×2 mesh, with the ions' part from the harmonic modes at Γ. One soft mode can dominate that part in a cell.", "known_error": "These weren't themselves checked against measurements. In 356 oxide cells both constants were a median 2% above those of a method in VASP, whose static constant erred by about 25% against measured oxides. That one was 1.6 to 1.8 times too high for five of nine films with much La or Zr, and only 0.4 to 0.6 of the four highest measured constants, those of Nb₂O₅, SrTa₂O₆, LaLuO₃ and a bismuth borate.", "electronic_dielectric_constant": 4.45, "static_dielectric_constant": 21.2, "mean_born_charges_e": {"Hf": 5.07, "La": 4.46, "Nb": 5.76, "O": -2.48, "Ti": 4.88}}, "run_times": ["r²SCAN+rVV10 relaxation, perturbation theory with a field and Allen–Feldman sums in our DFT code (102 atoms): 767 s on 16 vCPUs (AMD EPYC)."]}